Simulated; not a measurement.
{"formula": "Pb3O4", "space_group": "P4_2/mbc", "property": "the gap's shift by zero-point motion and by warming, and its slope", "method": {"name": "the gap with temperature, starting from the crystal as relaxed in r²SCAN", "program": "VASP 6.6.1; our DFT code; the learned potential PET-OMAD", "settings": {"functional": "r2SCAN"}, "run_in": "r²SCAN", "in_general": "Second-order perturbation theory (Allen, Heine and Cardona, non-adiabatic) shifts the ground state's band edges by PBEsol's or r²SCAN's harmonic phonons, corrected for long polar waves. Thermal expansion comes from a learned potential, which relaxes the crystal itself, and its effect from the ground state's method. Anharmonicity, spin–orbit coupling and excitons are omitted. PBE's zero-point shifts mostly lie within 25% of measured ones (Miglio and others, 2020), and slopes are usually too gentle. A run that names no functional takes r²SCAN where the tool allows that for the crystal, and otherwise PBEsol. In our tests on 15 crystals, r²SCAN's zero-point shifts were 40% over measured ones at the median. PBEsol's shifts are ABINIT's or Quantum ESPRESSO 7.5's, with our own pseudopotentials. r²SCAN's are VASP's, from displaced supercells. Our scripts join the sums and work out α, the expansion, supercells' force constants and, outside ABINIT, the longest waves."}, "values": {"zero-point_shift_of_the_gap_with_r²SCAN's_phonons_in_meV": null, "shift_of_the_gap_at_300_K_from_the_static_crystal's_with_r²SCAN's_phonons_in_meV": null, "change_of_the_gap_with_temperature_near_300_K_with_r²SCAN's_phonons_in_meV/K": null, "change_of_the_gap_with_temperature_near_300_K_at_a_fixed_lattice_with_r²SCAN's_phonons_in_meV/K": null, "zero-point_shift_of_the_gap_at_a_fixed_lattice_with_r²SCAN's_phonons_in_meV": null, "shift_of_the_gap_at_300_K_at_a_fixed_lattice_with_r²SCAN's_phonons_in_meV": null, "band_gap_at_300_K_with_r²SCAN's_phonons_in_eV": null, "Fröhlich_coupling_α_of_the_more_strongly_coupled_carrier_with_r²SCAN's_phonons": null}, "structure": {"cell": {"a": 8.902, "c": 6.631}, "sites": [["Pb", "4d", 0, 0.5, 0.25], ["Pb", "8h", 0.1453, 0.1641, 0], ["O", "8g", 0.3289, 0.8289, 0.25], ["O", "8h", 0.0945, 0.6342, 0]], "relaxed_in": "r²SCAN", "starting_structure": "a measured one from the Crystallography Open Database"}, "notes_on_the_results": {"notes": ["The gap with temperature, by the non-adiabatic theory of Allen, Heine and Cardona in VASP, with r²SCAN's electrons and harmonic phonons in the ground state's own cell: no result. In r²SCAN a phonon branch is imaginary or nearly so between the wave vectors that were calculated. Either the crystal is close to a distortion or the interpolation fails, and harmonic averages can't be trusted. A second run, in a wider supercell, could outlast the 20 hours that a run is given here."]}, "run_times": {"this_calculation": ["Our DFT code, r²SCAN single point (28 atoms, 36 k-points): 13 s on 4 vCPUs (AMD EPYC).", "Our DFT code, r²SCAN DFPT permittivity and Born charges with their ground state (28 atoms, 36 k-points, further k-points of its own for the field's response): 29 s on 16 vCPUs (AMD EPYC).", "The learned potential PET-OMAD, relaxation, and quasi-harmonic phonons in supercells (28-atom unit cell): 5.7 min on 4 vCPUs (AMD EPYC)."]}}